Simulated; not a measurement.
{"formula": "ScAu5Zn4", "space_group": "P4/mmm", "property": "plasma frequency and Fermi velocity", "method": {"name": "r²SCAN", "program": "The DFT code and BoltzTraP2 26.3.1", "known_error": "In our tests on 28 metals, its plasma frequencies missed the measured ones by 13% in the median and were mostly too high, most of all in the magnets Fe and FeSn, at 1.7 and 2.6 times the measured."}, "notes": ["BoltzTraP2 interpolated the bands from 840 irreducible k-points. The sums over the Fermi surface are at 300 K, without spin–orbit coupling. The plasma frequency is Drude's, unscreened. All electrons are taken to have one mean free path λ, which isn't calculated. Correlations that make electrons heavier are left out."], "values": {"plasma_frequency_eV": 6.78, "rms_fermi_velocity_1e5_m_per_s": 9.81, "resistivity_times_mean_free_path_1e-16_ohm_m2": 10.9, "lowest_plasma_frequency_eV": 5.21, "highest_plasma_frequency_eV": 7.45, "resistivity_times_mean_free_path_along_best_axis_1e-16_ohm_m2": 9.22, "resistivity_times_mean_free_path_along_worst_axis_1e-16_ohm_m2": 17.0}, "structure": {"cell": {"a": 3.196, "c": 15.986}, "sites": [["Sc", "1a", 0, 0, 0], ["Au", "1d", 0.5, 0.5, 0.5], ["Au", "2h", 0.5, 0.5, 0.1137], ["Au", "2h", 0.5, 0.5, 0.3076], ["Zn", "2g", 0, 0, 0.2112], ["Zn", "2g", 0, 0, 0.4044]], "relaxed_in": "r²SCAN", "starting_structure": "a calculated one from the Alexandria database"}, "ground_state": {"method": "r²SCAN", "program": "dft", "energy_above_hull_meV_per_atom": 46, "magnetic_order": "none"}, "notes_on_the_results": {"notes": ["The plasma frequency is 7.45 eV in the ab plane and 5.21 along c, with a root mean square of 6.78. On their own k-mesh, these sums have 0.30 states per eV and atom at the Fermi level.", "The resistivity times λ is 9.22 × 10⁻¹⁶ Ω m² in the ab plane and 17.0 along c, with a harmonic mean of 10.9."]}, "run_times": {"this_property": ["r²SCAN single point with band energies (10 atoms, 288 k-points, bands at 57 k-points): 19 s on 4 vCPUs (AMD EPYC).", "r²SCAN single point with band energies, 6 runs (10 atoms, 288 k-points): from 5 s (bands at 144 k-points) to 22 s (bands at 840 k-points) on 16 vCPUs (AMD EPYC), summing to 1.7 min.", "BoltzTraP2, band interpolation and Boltzmann transport, 4 runs (10 atoms, 6 bands): from 13 s (308 irreducible k-points) to 18 s (840 irreducible k-points) on 4 vCPUs (AMD EPYC), summing to 60 s.", "Together these used 33 vCPU-minutes."]}}